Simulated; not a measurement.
{"formula": "I", "space_group": "Cmce", "property": "the band gap in LAK, TASK, mTASK or HLE17, semilocal stand-ins for a hybrid", "method": {"name": "a meta-GGA made for gaps, starting from the crystal as relaxed in r²SCAN+rVV10", "program": "VASP 6.6.1", "settings": {"functional": "mTASK"}, "run_in": "mTASK", "in_general": "Each meta-GGA is self-consistent on the ground state's structure and magnetic order, without spin–orbit coupling. In our tests against measured gaps, mean errors for s–p semiconductors and wide-gap insulators were: TASK +0.1 and −0.5 eV, mTASK +0.4 and +0.5, LAK −0.2 and −2.4, HLE17 −0.3 and −1.7, and r²SCAN −0.6 and −2.5. All were low for oxides with empty d shells, and TASK averaged −0.7 in oxides and fluorides. VASP gives the levels, and our own scripts find the band edges. Any check in GPAW calls Libxc through a wrapper of our own for LAK and HLE17, and makes some of its PAW files afresh."}, "values": {"band_gap_in_mTASK_in_eV": 1.5, "excess_of_the_least_direct_gap_over_the_band_gap_in_mTASK_in_eV": 0.26}, "structure": {"cell": {"a": 7.337, "b": 4.545, "c": 9.757}, "sites": [["I", "8f", 0, 0.1622, 0.1207]], "relaxed_in": "r²SCAN+rVV10", "starting_structure": "a measured one from the Crystallography Open Database"}, "notes_on_the_results": {"notes": ["Band gap in mTASK, by VASP, on the structure that r²SCAN+rVV10 gave: 1.50 eV, indirect, from the zone-boundary point k = (0.5, 0.5, 0.5) to a point near k = (1, 0.06, 0). The least direct gap is 1.76 eV, at Γ. Here k is in the reciprocal axes of the conventional cell.", "Band gap in r²SCAN+rVV10 itself, by our DFT code in the ground state: 1.14 eV, indirect, from Γ to a point near k = (1, 0.11, 0)."]}, "run_times": {"this_calculation": ["VASP, mTASK ground state and band-edge search (4 atoms, 60 k-points): 2.4 min on 16 vCPUs (AMD EPYC)."]}}